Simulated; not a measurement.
{"series": "Ru(chd)(CO)3* → Ru(CO)3* + chd* (chd is 1,3-cyclohexadiene, C6H8), on the clean faces of conductors", "what_changes": "the face", "about": "These values are gathered from the members' own records, and the series may have further members that aren't given here. A pair of members is compared in the methods that have both. The methods disagree on it if two put it in opposite orders, each by more than any stated margin, and it's otherwise too close to tell if one is within that margin. Signs are counted likewise. A percentage is null where the mean size is within the margin. Agreement between methods doesn't show that they're right.", "quantities": [{"quantity": "the reaction's energy, in eV", "methods_and_checks": ["Plane-wave PAW DFT. rev-vdW-DF2 made the structures and vibrations, from starts that learned potentials proposed, and r²SCAN+rVV10, optB88-vdW and RPBE are single points on those structures. optB88-vdW is close kin to rev-vdW-DF2, so their agreement shows little, and RPBE has no dispersion, so it binds large fragments too weakly. A star marks what is adsorbed. Each fragment is alone in its cell on a clean face, where a film that grows is crowded and rough. Energies are electronic, with no zero-point energy unless they say so. Against 9 binding energies of H, O and small molecules on Ru, Rh and Ir, derived from measurements, the mean absolute error was 0.33 eV (29% of the mean size) in rev-vdW-DF2, 0.49 (43%) in r²SCAN+rVV10, 0.33 (29%) in optB88-vdW and 0.29 (25%) in RPBE. In rev-vdW-DF2, all of them were too strong. RPBE's error is mostly that of NH₃ and two alkanes, which it binds too weakly or not at all. In rev-vdW-DF2, 7 differences between them of over 0.2 eV (0.61 on average) were 25% off, and 100% had the right sign. So rev-vdW-DF2 missed our pass mark (0.2 eV and 25%, with differences under 50% off and 85% right in sign). Trends between faces are barely tested. No measured case had a halogen, a precursor or a large ligand, or was on Mo or a compound. In all 26 whole reactions that were checked against tabulated enthalpies (of metal halides, carbonyls and RuO₄), all four methods put the way from the gaseous precursor to the film too far uphill, by a mean 1.6 to 1.9 eV a molecule (47% to 57% of the mean size). Their spread doesn't show this error, and how it's shared among the steps is unknown."], "members": [{"member": "CsCl-type RuSi(110)", "note": "Ru(chd)(CO)3* is taken as it lands from the gas, with no full bond from its Ru to the slab. A form with one may be much lower, and may be the one in which it lands on another face.", "rev-vdW-DF2": -0.85, "r²SCAN+rVV10": -0.91, "optB88-vdW": -0.72, "RPBE": -0.59}, {"member": "Ru(0001)", "note": "Ru(CO)3* has a ligand that touches its Ru only by another atom than the usual C, which is 2.60 Å away.", "rev-vdW-DF2": -0.57, "r²SCAN+rVV10": -0.62, "optB88-vdW": -0.6, "RPBE": -0.31}, {"member": "Ru(10-11)", "note": "Ru(CO)3* has a ligand that touches its Ru only by another atom than the usual C, which is 2.82 Å away.", "rev-vdW-DF2": -0.37, "r²SCAN+rVV10": -0.4, "optB88-vdW": -0.3, "RPBE": -0.23}, {"member": "Ru(10-15)", "rev-vdW-DF2": -1.34, "r²SCAN+rVV10": -1.43, "optB88-vdW": -1.31, "RPBE": -1.35}, {"member": "RuAl(100)", "note": "Ru(chd)(CO)3* is taken as it lands from the gas, with no full bond from its Ru to the slab. A form with one may be much lower, and may be the one in which it lands on another face.", "rev-vdW-DF2": -2.32, "r²SCAN+rVV10": -2.23, "optB88-vdW": -2.28, "RPBE": -2.57}, {"member": "RuAl(110)", "rev-vdW-DF2": -0.45, "r²SCAN+rVV10": -0.51, "optB88-vdW": -0.38, "RPBE": -0.3}]}, {"quantity": "the barrier, as the rise from the reactants to the highest of them, the top and the products, in eV"}]}